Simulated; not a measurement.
{"formula": "FeCrO2Cl2", "space_group": "Pmm2", "property": "magnetic ground state among collinear orders", "method": {"name": "r²SCAN+U+rVV10 (U = 2.5 eV on Fe and 1 eV on Cr)", "program": "dft", "known_error": "On oxides and halides with a U in our tests, it told rightly whether a magnet has a net moment or is an antiferromagnet in 158 of 184, missed measured ordered moments by 0.3 μB on average, and gave an order to 10 of 11 that really have none. Its competing phases and elements may have used any of our builds. Put on one zero, their energies agreed within 0.13 meV per atom in nine of ten, but about one magnetic run in fifty ended in another state."}, "notes": ["The moments are spins alone, and a site's is that within a sphere whose radius is about 0.4 of its atom's shortest bond.", "In our tests on oxides, the gap in r²SCAN with a U missed measured ones by 0.5 eV on average, and was about as often too wide as too narrow."], "caution": "Some of these results are doubtful; see the notes after them.", "structure": {"cell": {"a": 3.242, "b": 3.84, "c": 7.769}, "sites": [["Fe", "1a", 0, 0, 0], ["Cr", "1d", 0.5, 0.5, 0.2223], ["O", "1b", 0, 0.5, 0.063], ["O", "1c", 0.5, 0, 0.165], ["Cl", "1b", 0, 0.5, 0.4379], ["Cl", "1c", 0.5, 0, 0.7775]], "relaxed_in": "r²SCAN+U+rVV10 (U = 2.5 eV on Fe and 1 eV on Cr)", "starting_structure": "a calculated one from the Open Quantum Materials Database"}, "values": {"magnetic_order": "ferrimagnetic", "kind_of_order_is_decided_in_this_method": true, "net_moment_μB_per_formula_unit": 3.0, "magnetisation_T": 0.36, "site_moments_μB": {"Fe": [3.91, -3.91], "Cr": 2.45}, "list_of_orders": [{"order": "the ground state's order (spins opposed in half of the Cr–Fe pairs at 3.06 Å, all of the Fe–Fe pairs at 3.23 Å, none of the Cr–Cr pairs at 3.23 Å, all of the Fe–Fe pairs at 3.86 Å, none of the Cr–Cr pairs at 3.86 Å and half of the Cr–Fe pairs at 6.55 Å)", "energy_meV_per_magnetic_atom": -51}, {"order": "spins opposed in half of the Cr–Fe pairs at 3.06 Å, none of the Fe–Fe pairs at 3.23 Å, none of the Cr–Cr pairs at 3.23 Å, all of the Fe–Fe pairs at 3.86 Å, all of the Cr–Cr pairs at 3.86 Å and half of the Cr–Fe pairs at 6.55 Å", "energy_meV_per_magnetic_atom": -46}, {"order": "spins opposed in half of the Cr–Fe pairs at 3.06 Å, all of the Fe–Fe pairs at 3.23 Å, none of the Cr–Cr pairs at 3.23 Å, all of the Fe–Fe pairs at 3.86 Å, all of the Cr–Cr pairs at 3.86 Å and half of the Cr–Fe pairs at 6.55 Å", "energy_meV_per_magnetic_atom": -41}, {"order": "Cr opposed to Fe (spins opposed in all of the Cr–Fe pairs at 3.06 Å, none of the Fe–Fe pairs at 3.23 Å, none of the Cr–Cr pairs at 3.23 Å, none of the Fe–Fe pairs at 3.86 Å, none of the Cr–Cr pairs at 3.86 Å and all of the Cr–Fe pairs at 6.55 Å)", "energy_meV_per_magnetic_atom": -14.5}, {"order": "parallel spins", "energy_meV_per_magnetic_atom": 0}]}, "ground_state": {"method": "r²SCAN+U+rVV10", "program": "dft", "energy_above_hull_meV_per_atom": 28}, "notes_on_the_results": {"notes": ["By their coarse meshes of k-points, the list's energies can be several meV off.", "Spins are opposed in half of the Cr–Fe pairs at 3.05 Å and in none of the Cr–Cr pairs at 3.24 Å. The pairs that O bridges at over 140° are Cr–O–Cr at 3.84 Å (154°), all parallel; and Fe–O–Fe at 3.84 Å (151°), all opposed.", "This is the lowest state found from ten collinear starts. The list's distances and energies, per Fe or Cr atom, are from rougher runs with fewer k-points, on the structure relaxed from parallel spins. With the two compared states relaxed and with the full k-points, this state lies 53 meV per Fe or Cr atom below parallel spins. The list leaves out further states, from −38 up."]}}